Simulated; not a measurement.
{"formula": "Mg6Ag5In", "space_group": "Immm", "property": "optical response and colour of a metal", "method": {"name": "r²SCAN", "program": "dft", "known_error": "In our tests on 21 metals, its reflectance near 633 nm missed the measured one by 4 percentage points in the median, but by 19 to 28 in copper, TiN and AuAl₂, and in an earlier test by 38 in VN."}, "notes": ["The spectrum is that of independent particles, without local fields or spin–orbit coupling. The free electrons' damping isn't calculated, but taken as 0.1 eV. The transitions between bands are smeared by 0.1 eV, and their lifetimes, which would smooth peaks and dips, are left out.", "A reflectance is a flat surface's at normal incidence, and the colour is that of its mirror reflection in daylight. They and ε are means over polarisations. The film is free-standing and has that mean ε, and the sunlight is AM1.5G. The sphere is far smaller than the wavelength, and a value for a range is a mean over photon energy.", "r²SCAN puts the filled d bands of Ag too high, so any transitions from them begin too low, in a true metal by some tenths of an eV.", "The lowest plasmon is taken as the first energy at which ε₁ rises through zero with an ε₂ under 2, or under 5 if that zero is sharp. The strongest peak of energy loss can lie far higher. Over 8 eV ε₁ often grazes zero, so the plasmon can be many eV wide, and another zero could have counted. Its energy hasn't been tested against measurement."], "structure": {"cell": {"a": 4.686, "b": 6.782, "c": 14.1}, "sites": [["Mg", "4g", 0, 0.2353, 0], ["Mg", "8l", 0, 0.2572, 0.3281], ["Ag", "2b", 0, 0.5, 0.5], ["Ag", "4i", 0, 0, 0.1668], ["Ag", "4j", 0.5, 0, 0.3376], ["In", "2c", 0.5, 0.5, 0]], "relaxed_in": "r²SCAN", "starting_structure": "a calculated one from the Alexandria database"}, "values": {"unscreened_plasma_energy_of_free_electrons_eV": 7.07, "least_unscreened_plasma_energy_over_polarisations_eV": 6.69, "polarisation_of_plasmon_and_onset": "none, as they are those of the mean ε", "lowest_plasmon_eV": 8.88, "interband_onset_eV": null, "reflectance_percent": {"450 nm": 84, "550 nm": 82, "633 nm": 79, "650 nm": 78}, "permittivity_at_633_nm": {"ε1": -26, "ε2": 24}, "interband_ε2": {"0.5 eV": 74, "0.75 eV": 36, "1 eV": 21, "1.25 eV": 23, "1.5 eV": 32, "2 eV": 22, "3 eV": 4.3, "5 eV": 1.9}, "plasmonic_quality_−ε1/ε2_at_633_nm": 1.1, "colour_CIELAB": {"L*": 93, "a*": -1, "b*": -1, "C*": 2}, "sunlight_absorbed_by_an_opaque_piece_percent": 19, "daylight_through_a_10_nm_film_percent": 19, "width_of_hyperbolic_range_eV": 0.0, "absorption_of_a_small_sphere_in_water_um2_per_um3": {"400 to 700 nm": 9.0, "700 to 1350 nm": 3.1}, "mean_interband_ε2_from_800_to_2500_nm": 33}, "ground_state": {"method": "r²SCAN", "program": "dft", "energy_above_hull_meV_per_atom": 4, "magnetic_order": "none"}, "notes_on_the_results": {"notes": ["The free electrons' plasma energy is 7.07 eV (7.3 along a, 7.2 along b and 6.7 along c). With the transitions between bands, the lowest plasmon lies at 8.88 eV, where the mean ε₁ rises through zero and ε₂, with the free electrons' part, is 1.1.", "Up to 8 eV, the mean ε₂ of the transitions between bands has a local peak of 34 at 1.6 eV. It is already over 1 at 0.3 eV, the lowest energy that is looked at, so no onset is given. A clear window, in which it stays under 1 just above the plasmon, is looked for only where the plasmon lies under 5 eV.", "The absorption of a small sphere of it in water has no strong, clear peak between 0.5 and 5 eV, but rises to 260 μm² per μm³ by 5 eV. The sphere's plasmon needs ε₁ near −3.5 and a small ε₂."]}, "run_times": {"this_property": ["r²SCAN single point with independent-particle optics (12 atoms, 243 k-points, 153 bands, k·p interpolation between the k-points): 2.7 min on 4 vCPUs (AMD EPYC)."]}}